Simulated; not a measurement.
{"formula": "BaZrO3", "space_group": "Pm-3m", "property": "the optical frequencies, with the atoms that move in each", "method": {"name": "lattice dynamics at Γ, starting from the crystal as relaxed in rVV10", "program": "VASP 6.6.1", "run_in": "rVV10", "as_run": ["VASP calculated the vibrations at Γ from displacements in rVV10, for the relaxed crystal."], "in_general": "The harmonic frequencies at the zone centre of the primitive cell are calculated in the ground state's own method and magnetic order, for a metal or an insulator. They leave out the longitudinal shift, anharmonicity and the rest of the zone, so they can't show that a crystal is stable. Against 15 or more crystals' measurements, r²SCAN's and HSE06's highest frequency was typically 2 or 3% off, more if soft. Our DFT code gives the force constants, or VASP the forces on displaced atoms, from which our own scripts take them. The scripts impose the crystal's symmetry and the acoustic sum rule, and find the modes."}, "notes": ["VASP calculated the vibrations at Γ from displacements in rVV10, for the relaxed crystal."], "structure": {"cell": {"a": 4.242}, "sites": [["Ba", "1a", 0, 0, 0], ["Zr", "1b", 0.5, 0.5, 0.5], ["O", "3c", 0, 0.5, 0.5]], "relaxed_in": "rVV10", "starting_structure": "a measured one from the Crystallography Open Database"}, "values": {"lowest_optical_vibration_at_Γ_in_cm⁻¹": 102, "highest_vibration_at_Γ_without_the_longitudinal_shift_in_cm⁻¹": 491}, "notes_on_the_results": {"notes": ["Optical vibrations at Γ in cm⁻¹, each with the element that has the largest share of its kinetic energy: 102 (×3, 45% O), 189 (×3, 100% O), 192 (×3, 54% Zr), 491 (×3, 99% O). In a polar crystal these are the transverse frequencies.", "Each element's frequency in cm⁻¹, if one of its atoms moved in every primitive cell, all in step, with the other atoms held, as a root mean square over sites and directions: Ba 84, Zr 157 and O 312. The root mean square of all the frequencies at Γ, with the three acoustic ones as zero, is 254 cm⁻¹."]}, "run_times": {"this_calculation": ["VASP, rVV10 forces in one displaced cell for Γ phonons, 8 runs (5 atoms, 108 k-points): 16 to 41 s each on 16 vCPUs, summing to 3.9 min."]}}